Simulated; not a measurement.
{"formula": "Zn2MoO4(SeO3)", "space_group": "P2_1", "property": "the gap and the moments in a hybrid functional", "method": {"name": "a hybrid functional, starting from the crystal as relaxed in r²SCAN", "program": "dft", "settings": {"hybrid": "B3LYP"}, "run_in": "B3LYP", "as_run": ["The DFT code calculated the crystal as relaxed in r²SCAN, with no atom moved, in B3LYP, which has 20% exact exchange at every range, with parameters fitted to molecules."], "in_general": "Bands and any moments are made self-consistent in the hybrid from the ground state's magnetic order, with atoms held and without spin–orbit coupling. The less a crystal screens, the more exact exchange it needs. In our tests against 125 nonmagnetic solids' measured gaps, HSE06 was mostly nearer where PBE0 gave under 5 eV, which averaged 0.5 too wide. PBE0 was nearer above. Beyond 6.5 eV both fell short. The DFT code gives the levels and the moments, and our own scripts find the band edges among them."}, "notes": ["The DFT code calculated the crystal as relaxed in r²SCAN, with no atom moved, in B3LYP, which has 20% exact exchange at every range, with parameters fitted to molecules."], "structure": {"cell": {"a": 5.146, "b": 8.321, "c": 7.228, "beta": 98.66}, "sites": [["Zn", "2a", 0.0345, 0, 0.2726], ["Zn", "2a", 0.4394, 0.1767, 0.9853], ["Mo", "2a", 0.4272, 0.665, 0.4836], ["Se", "2a", 0.0391, 0.8783, 0.8854], ["O", "2a", 0.1664, 0.3426, 0.9512], ["O", "2a", 0.2043, 0.6993, 0.8799], ["O", "2a", 0.2206, 0.514, 0.5517], ["O", "2a", 0.2522, 0.846, 0.4498], ["O", "2a", 0.2594, 0.9773, 0.0489], ["O", "2a", 0.2946, 0.1869, 0.338], ["O", "2a", 0.478, 0.109, 0.7327]], "relaxed_in": "r²SCAN", "starting_structure": "a measured one from the Crystallography Open Database"}, "values": {"band_gap_by_B3LYP_in_eV": 5.63}, "notes_on_the_results": {"notes": ["Band gap (B3LYP): 5.63 eV, direct, at Γ. r²SCAN's own gap is 4.16 eV, and direct."]}, "run_times": {"this_calculation": ["B3LYP single point with band energies (22 atoms, 20 k-points, bands at 7 k-points): 88 s on 16 vCPUs (AMD EPYC)."]}}